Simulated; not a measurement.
{"formula": "MgFeAlO4", "space_group": "Imma", "property": "relaxed structure and formation energy", "method": {"name": "r²SCAN+U (U = 2.5 eV on Fe)", "program": "dft", "known_error": "On oxides and halides with a U in our tests, it missed measured formation enthalpies by 0.03 eV per atom and volumes by 1% on average. Its competing phases and elements may have used any of our builds. Put on one zero, their energies agreed within 0.13 meV per atom in nine of ten, but about one magnetic run in fifty ended in another state."}, "notes": ["A learned potential took the relaxation's first steps, and DFT finished it. No distortion of lower symmetry was looked for, except any that an order of spins or orbitals brings, so the crystal may be unstable against one.", "The hull is built from a list of measured and predicted phases of these elements, in the same method. Most of those were relaxed by a learned potential and then loosely by DFT, which in a few left the potential's cell as it was.", "The energies of the metals with a U, and of O₂, F₂ and Cl₂, each have a shift that is fitted to measured formation enthalpies.", "A label such as O1 counts that element's sites, in the structure's order.", "The formation energy is relative to hcp Mg, Fe's fitted energy, fcc Al and O₂'s fitted energy.", "Our list of phases has no other structure of this formula, so none was compared.", "The relaxed crystal is itself among the listed phases, one from the Materials Project.", "Its gap is called direct or indirect in the zone of the magnetic cell, which is twice as large as the crystal's primitive cell and folds its bands.", "In our tests on oxides, the gap in r²SCAN with a U missed measured ones by 0.5 eV on average, and was about as often too wide as too narrow.", "r²SCAN+U can choose the wrong magnetic order, or give one to a crystal that really has none."], "structure": {"cell": {"a": 5.781, "b": 5.815, "c": 8.246}, "sites": [["Mg", "4a", 0, 0, 0], ["Fe", "4e", 0, 0.25, 0.618], ["Al", "4c", 0.25, 0.25, 0.25], ["O", "8h", 0, 0.0257, 0.2488], ["O", "8i", 0.2423, 0.25, 0.0203]], "relaxed_in": "r²SCAN+U (U = 2.5 eV on Fe)", "before_relaxation": {"source": "a calculated one from the Alexandria database", "space_group": "Imma", "cell": {"a": 5.846, "b": 5.879, "c": 8.34}, "sites": [["Mg", "4a", 0, 0, 0], ["Fe", "4e", 0, 0.25, 0.6174], ["Al", "4c", 0.25, 0.25, 0.25], ["O", "8h", 0, 0.0254, 0.249], ["O", "8i", 0.2422, 0.25, 0.0208]]}}, "values": {"formation_energy_eV_per_atom": -2.694, "energy_above_hull_meV_per_atom": 31, "band_gap_eV": 3.12, "gap_is_direct": false, "least_direct_gap_eV": 3.14, "density_g_per_cm3": 4.1, "volume_Å3_per_atom": 9.9, "magnetic_order": "antiferromagnetic", "kind_of_order_is_decided_in_this_method": true, "net_moment_μB_per_formula_unit": 0.0, "dimensions_of_bonding": 3, "is_polar": false, "nearest_neighbours_Å": {"Fe–O": 1.88, "Al–O": 1.9, "Mg–O": 2.03}, "neighbours": {"Mg": "6 O (4 at 2.03 and 2 at 2.06 Å) [MgO₆ octahedron, angles 82 to 98°]", "Fe": "4 O (2 at 1.88 and 2 at 1.94 Å) [FeO₄ tetrahedron, angles 105 to 111°]", "Al": "6 O (2 at 1.90 and 4 at 1.95 Å) [AlO₆ octahedron, angles 84 to 96°]", "O1": "1 Fe at 1.94 Å, 2 Al at 1.95 Å and 1 Mg at 2.06 Å", "O2": "1 Fe at 1.88 Å, 1 Al at 1.90 Å and 2 Mg at 2.03 Å"}, "shortest_distances_of_other_pairs_Å": {"Al–Al": 2.89, "Mg–Al": 2.91, "Mg–Mg": 2.91, "Fe–Al": 3.36, "Mg–Fe": 3.38, "Fe–Fe": 3.5}, "lowest_mixture_of_other_formulas": [{"formula": "MgAl2O4", "space_group": "Fd-3m", "share_of_atoms": 0.5, "formation_energy_eV_per_atom": -3.339, "structure_is_from": "the Materials Project"}, {"formula": "MgFe2O4", "space_group": "P4_122", "share_of_atoms": 0.5, "formation_energy_eV_per_atom": -2.111, "structure_is_from": "the Materials Project"}], "energy_above_that_mixture_meV_per_atom": 31}, "measured": ["Measured on MgAlFeO4 (spinel, Fd-3m): saturation moment per atom 0.043 μB."], "notes_on_the_results": {"notes": ["Through its 6 O, Mg shares edges with 2 Mg and 4 Al, and corners with 6 Fe. Through its 4 O, Fe shares corners with 6 Mg and 6 Al. Through its 6 O, Al shares edges with 4 Mg and 2 Al, and corners with 6 Fe.", "Occupations of the d shells' natural orbitals, out of 1 for each spin, with U = 2.5 eV on Fe: Fe, majority 1.00 × 2, 0.99 × 3 and minority 0.22, 0.20, 0.19, 0.11 × 2."]}, "run_times": {"relaxation_and_ground_state": ["The learned potential PET-OMat, first guess at the structure, which DFT may not use (14 atoms): 10 s on 4 vCPUs (AMD EPYC).", "r²SCAN+U single point, 12 runs: from 5 s (14 atoms, 4×4×4 k-mesh, light settings) to 13 s (28 atoms, 32 k-points, spin-polarised, light settings) on 4 vCPUs (AMD EPYC), summing to 1.9 min.", "r²SCAN+U single point, 3 runs (spin-polarised): from 7 s (28 atoms, 32 k-points, light settings) to 12 s (28 atoms, 150 k-points) on 16 vCPUs (AMD EPYC), summing to 28 s.", "r²SCAN+U relaxation (14 atoms, 4×4×4 k-mesh, spin-polarised, 5 steps): 8 s on 16 vCPUs (AMD EPYC).", "r²SCAN+U single point with band energies, 2 runs (28 atoms, 150 k-points, spin-polarised): 15 s (bands at 30 k-points) and 29 s (bands at 72 k-points) on 16 vCPUs (AMD EPYC).", "Together these used 30 vCPU-minutes."]}}